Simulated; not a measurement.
{"series": "Guests making the same hops into vacancies of amorphous WN, in which only the guest changes", "guest": "Pd", "host": "amorphous WN", "what": "One Pd atom on a site of W, hopping into a vacancy of that site's element beside it. A real glass needn't diffuse by vacancies, which can close up, above all when it's warm.", "method": "Plane-wave PAW DFT in our DFT code, in neutral cells at the host's own lattice, with a Gaussian smearing of 0.1 eV and no vibrational terms. r²SCAN relaxed the atoms to about 0.025 eV/Å, and ran climbing-image elastic bands to 0.06, at the one k-point (¼, ¼, ¼) and without the program's default test that a top has only one unstable direction. Its energies are single points with a search for lower electronic states, on a shifted 2×2×2 mesh, with a smooth cutoff centred on 510 eV, and are extrapolated to no smearing. PBEsol and RPBE have the same structures, scaled to the host's volume in that functional, with no relaxation or search of their own, so a very low barrier can come out negative. They start from r²SCAN's state, or for a foreign guest from V to Ni afresh, with a moment on it.", "search": "The learned potential PET-MAD-S 1.6 tried 24 random vacancies, each with up to three of its nearest like atoms. 24 stayed open at both ends of a hop with a barrier, and each took its easiest such hop. r²SCAN ran 12 of them for the host's own atom, and these are among those that it confirmed. So they aren't a fair sample of all its sites, and probably favour that atom over a guest. A guest starts from that atom's band. The potential also relaxed three bowed paths for it, and r²SCAN ran the lowest that went another way, if that was about as low. Other neighbours' hops, and the vacancy's way back round the guest, weren't tried.", "definitions": "The substitution energy is that of exchanging a host atom for the guest, with both elements as reservoirs. It and the binding count from any lower state to which the host relaxed once its atom was put back (host_settled_by_eV). A vacancy's formation energy is against its own element too. The binding is positive where the guest makes the vacancy cheaper to form. The barrier is the path's top over its start. The activation over the host's own atom is the guest's barrier, less that atom's on the same hop and less the binding. An element's reference is its crystal, relaxed in each functional: face-centred cubic Pd (μB an atom: 0.4 in r²SCAN, 0.2 in PBEsol, 0.4 in RPBE, though the real metal is no magnet); body-centred cubic W. A rate is (kT/h) exp(−barrier/kT), with that prefactor assumed, for a guest that is already at the start. It ignores the hop back, and so is no rate of diffusion. Neighbours lie within 0.45 Å of the sum of the two covalent radii. Charges and volumes are Bader's, and are null where the program warned of unstable basins at or beside the guest, and for Be, whose charges proved erratic. Moments are Hirshfeld's, and in a host that is otherwise no magnet a small one on the cell alone may be an artefact. atoms_near lists those within 3.6 Å of the guest, by their x, y and z from it in Å. band is at the one k-point, and gives each image's distance of the guest from its start in Å, and its energy in eV. Of the other bands, an unfinished one was usually stopped as too high, so its top is no saddle, and one to no well ends under 0.05 eV below its top. band's_warnings are the program's own codes. estimated_change_at_a_relaxed_volume_eV comes from the pressures and the bulk modulus, and isn't included in any value.", "lab_check": "This sort of host hasn't been checked. In metallic glasses, changes between guests in the main method's mean activation over the host's own atom missed those in measured activation energies of diffusion by 105% of their size.", "known_errors": "Sites differ, and one guest's barriers in one host scatter by a median 60% of their mean. A missed path leaves a barrier too high. Twice as many bowed paths from another seed moved 48 barriers by a mean of 0.000 eV (0.0% of their mean size). Going from the one k-point to the mesh moved 1309 barriers of voids and vacancies by a mean of 0.05 eV (5% of their mean size), and a 3×3×3 mesh then moved 16 voids' barriers by a mean of 0.02 eV (1% of their mean size). VASP's r²SCAN, on the same structures, differed from 23 barriers by a mean of 0.005 eV (0.5% of their mean size). The test of a top's order left 13 voids' barriers unchanged, 12 of them in metallic glasses. Three more, in trial cells of nitrides, gave no comparison, as the repeat found a lower start. No larger cell was tried.", "the_host": {"cells": "3 periodic cells with no surface, chosen from four or five for a low energy and no strong Bragg peak, though so small a cell can be partly ordered or demixed. Learned potentials quenched them from the melt (NEP89, under 1 GPa, at about 200 and 500 K/ps; PET-MAD-S 1.6 at about 300 K/ps), with springs to keep hot anions from pairing. The learned PET-MAD-S 1.6 annealed each briefly and kept whichever of 360 or more local disturbances, swaps of unlike atoms among them, lowered it, and r²SCAN relaxed it to about zero stress. Such a glass can still settle further, and a deposited film can be more porous, less pure or crystalline.", "atoms_in_a_cell": {"N": 56, "W": 56}, "in_r²SCAN_without_spin": {"density_g_cm3": 14.01, "one_cell's_rough_bulk_modulus_GPa": 280, "states_at_the_Fermi_level_per_eV_and_atom": 0.3, "mean_Bader_charges_e": {"N": -1.47, "W": 1.47}}}, "over_the_hops": {"on_W_sites": {"substitution_energy_eV": {"count": 4, "mean": {"r²SCAN": 1.07, "PBEsol": 1.26, "RPBE": 0.93}, "r²SCAN's_range": [0.54, 1.57], "methods'_agreement_beyond_0.05_eV": {"on_each_member's_sign": {"agree": 4, "disagree": 0}, "on_each_pair's_order": {"agree": 6, "disagree": 0}}}, "activation_over_the_host's_own_atom_eV": {"count": 2, "mean": {"r²SCAN": -0.99, "PBEsol": -1.06, "RPBE": -0.99}, "r²SCAN's_range": [-1.05, -0.93], "methods'_agreement_beyond_0.05_eV": {"on_each_member's_sign": {"agree": 2, "disagree": 0}, "on_each_pair's_order": {"agree": 1, "disagree": 0}}}}}, "hops": [{"hop": 1, "cell": 1, "between_sites_of": "W", "substitution_energy_eV": {"r²SCAN": 0.54, "PBEsol": 0.79, "RPBE": 0.47}, "activation_over_the_host's_own_atom_eV": {"r²SCAN": -0.93, "PBEsol": -0.92, "RPBE": -0.93}, "barrier_of_the_host's_own_atom_eV": {"r²SCAN": 0.86, "PBEsol": 0.86, "RPBE": 0.79}, "vacancy's_formation_energy_with_no_guest_eV": {"PBEsol": 2.28, "RPBE": 1.37}, "in_r²SCAN": {"with_no_vacancy": {"distance_from_the_site_Å": 0.5, "neighbours": {"N": {"count": 2, "shortest_Å": 2.07, "mean_Å": 2.09}, "W": {"count": 9, "shortest_Å": 2.61, "mean_Å": 2.98}}, "charge_e": 0.07, "volume_Å³": 14.9, "moment_μB": 0.0}, "at_the_start": {"neighbours": {"N": {"count": 2, "shortest_Å": 2.06, "mean_Å": 2.07}, "W": {"count": 8, "shortest_Å": 2.65, "mean_Å": 2.96}}, "charge_e": 0.09, "volume_Å³": 15.4, "moment_μB": 0.0, "atoms_near": "N 0.40 1.25 1.59; N 0.52 -1.08 -1.70; W 2.15 1.43 -0.60; N -0.47 -1.32 2.34; W -1.30 2.03 -1.39; N 0.71 2.20 -1.57; W 2.20 -1.54 -0.90; N -2.17 -1.89 0.49; N -2.46 0.26 -1.67; W 1.03 -2.39 1.53; W -3.04 -0.09 0.26; W -1.39 1.87 1.97; W -0.79 -0.61 -2.90; N -2.39 1.96 0.33; W 0.89 -0.02 3.12; N 2.96 0.12 -1.83; W 3.24 -0.75 1.37"}, "at_the_top": {"neighbours": {"N": {"count": 2, "shortest_Å": 2.04, "mean_Å": 2.06}, "W": {"count": 6, "shortest_Å": 2.72, "mean_Å": 2.94}}, "charge_e": 0.19, "volume_Å³": 16.6, "moment_μB": 0.0, "atoms_near": "N 1.19 0.03 -1.66; N -1.73 -0.64 0.97; N 0.15 -0.10 2.58; W 1.65 -1.20 1.80; W -0.30 0.54 -2.66; N -1.47 -1.09 -2.04; N -1.83 1.52 -1.41; W 2.75 -0.39 -0.59; W -2.57 1.11 0.59; W -1.02 -2.05 2.03; N 2.05 -2.30 0.07; N 1.03 2.50 1.65; W -0.79 3.19 -0.99; N -1.63 2.94 0.88; W 2.47 2.47 0.04; N 1.12 3.19 -1.15; W -1.78 0.51 3.08"}, "moving_most_across_the_top": "the guest", "at_the_end": {"neighbours": {"N": {"count": 3, "shortest_Å": 2.04, "mean_Å": 2.11}, "W": {"count": 8, "shortest_Å": 2.84, "mean_Å": 3.08}}, "charge_e": 0.33, "volume_Å³": 15.4, "moment_μB": 0.0}, "jump_Å": 3.06, "neighbours_left_behind": 6, "other_atoms_that_moved_over_1_Å": [], "band": [[0.0, 0.0], [0.2, 0.05], [0.3, 0.09], [0.7, 0.1], [1.4, 0.25], [2.1, -0.01], [2.6, -0.21], [2.6, -0.31], [2.7, -0.42], [3.0, -0.15], [3.1, -0.24]], "band's_warnings": ["neb_end_point"], "moved_with_spin": false, "rise_in_the_cell's_pressure_from_start_to_top_GPa": -0.05, "estimated_change_at_a_relaxed_volume_eV": {"barrier": 0.0}}}, {"hop": 2, "cell": 1, "between_sites_of": "W", "no_barrier": "From both sites the guest relaxed to within 1 Å of one place, so it makes no hop between them.", "substitution_energy_eV": {"r²SCAN": 0.91, "PBEsol": 1.17, "RPBE": 0.69}, "barrier_of_the_host's_own_atom_eV": {"r²SCAN": 0.85, "PBEsol": 0.78, "RPBE": 0.73}, "vacancy's_formation_energy_with_no_guest_eV": {"r²SCAN": 1.59, "PBEsol": 1.97, "RPBE": 1.27}, "in_r²SCAN": {"with_no_vacancy": {"distance_from_the_site_Å": 0.9, "neighbours": {"N": {"count": 2, "shortest_Å": 2.39, "mean_Å": 2.45}, "W": {"count": 6, "shortest_Å": 2.52, "mean_Å": 2.75}}, "charge_e": -0.31, "volume_Å³": 17.4, "moment_μB": 0.0}, "at_the_start": {"neighbours": {"N": {"count": 3, "shortest_Å": 2.08, "mean_Å": 2.14}, "W": {"count": 5, "shortest_Å": 2.68, "mean_Å": 2.98}}, "charge_e": 0.28, "volume_Å³": 17.0, "moment_μB": 0.0, "atoms_near": "N -0.84 -1.07 1.57; N -0.73 -1.32 -1.52; N 1.41 0.53 1.58; W 2.27 1.43 -0.08; W 0.53 2.28 1.68; W -0.92 0.17 -2.76; N -2.89 0.73 -0.02; N 2.83 -0.51 -0.87; W -0.40 2.96 -0.90; W -0.89 -2.93 1.22; N -1.26 3.04 1.08"}}}, {"hop": 3, "cell": 2, "between_sites_of": "W", "left_the_site": "With no vacancy beside it, the guest slid 1.0 Å off the site.", "no_binding": "The guest's places with and without the vacancy are 2.0 Å apart, so the difference between two sites would count as binding.", "doubts": ["At the start, the guest lies over 1 Å from its place in the hop of the host's own atom."], "substitution_energy_eV": {"r²SCAN": 1.25, "PBEsol": 1.31, "RPBE": 1.22}, "barrier_of_the_host's_own_atom_eV": {"r²SCAN": 1.75, "PBEsol": 1.77, "RPBE": 1.7}, "vacancy's_formation_energy_with_no_guest_eV": {"r²SCAN": 1.21, "PBEsol": 1.61, "RPBE": 0.85}, "in_r²SCAN": {"with_no_vacancy": {"distance_from_the_site_Å": 1.0, "neighbours": {"N": {"count": 3, "shortest_Å": 2.06, "mean_Å": 2.1}, "W": {"count": 5, "shortest_Å": 2.77, "mean_Å": 2.88}}, "charge_e": 0.32, "volume_Å³": 15.6, "moment_μB": 0.0}, "at_the_start": {"neighbours": {"N": {"count": 4, "shortest_Å": 2.09, "mean_Å": 2.19}, "W": {"count": 4, "shortest_Å": 2.7, "mean_Å": 2.91}}, "charge_e": 0.4, "volume_Å³": 16.4, "moment_μB": 0.0}, "at_the_top": {"neighbours": {"N": {"count": 4, "shortest_Å": 2.03, "mean_Å": 2.22}, "W": {"count": 5, "shortest_Å": 2.78, "mean_Å": 2.97}}, "charge_e": 0.38, "volume_Å³": 16.7, "moment_μB": 0.0, "atoms_near": "N 0.92 1.42 1.12; N -0.48 -0.08 -2.10; N -1.90 0.08 1.25; N 1.37 -1.29 1.50; W 0.26 -1.93 -1.98; W 2.59 0.38 1.32; W 0.21 1.66 -2.44; W 1.16 -2.79 0.23; N 2.18 -1.11 -1.98; W 1.63 2.67 -0.43; N 3.05 1.18 -0.44; N -1.96 -2.05 -2.07; W -2.38 0.04 -2.68; W 0.16 2.45 2.62"}, "moving_most_across_the_top": "the guest", "at_the_end": {"neighbours": {"N": {"count": 4, "shortest_Å": 2.1, "mean_Å": 2.17}, "W": {"count": 6, "shortest_Å": 2.77, "mean_Å": 2.95}}, "charge_e": 0.31, "volume_Å³": 15.5, "moment_μB": 0.0}, "jump_Å": 1.93, "neighbours_left_behind": 4, "other_atoms_that_moved_over_1_Å": [], "band": [[0.0, 0.0], [0.2, 0.03], [0.4, 0.08], [0.6, 0.05], [0.9, -0.17], [1.1, -0.4], [1.4, -0.63], [1.6, -0.89], [1.9, -1.15], [1.9, -1.19]], "moved_with_spin": false, "rise_in_the_cell's_pressure_from_start_to_top_GPa": 0.26, "estimated_change_at_a_relaxed_volume_eV": {"barrier": 0.0}}}, {"hop": 4, "cell": 3, "between_sites_of": "W", "doubts": ["Some of these results are doubtful; see the notes after them."], "substitution_energy_eV": {"r²SCAN": 1.57, "PBEsol": 1.75, "RPBE": 1.34}, "activation_over_the_host's_own_atom_eV": {"r²SCAN": -1.05, "PBEsol": -1.2, "RPBE": -1.04}, "barrier_of_the_host's_own_atom_eV": {"r²SCAN": 1.4, "PBEsol": 1.37, "RPBE": 1.48}, "vacancy's_formation_energy_with_no_guest_eV": {"r²SCAN": 0.33, "PBEsol": 0.96, "RPBE": -0.12}, "in_r²SCAN": {"with_no_vacancy": {"distance_from_the_site_Å": 0.5, "neighbours": {"N": {"count": 2, "shortest_Å": 2.0, "mean_Å": 2.03}, "W": {"count": 7, "shortest_Å": 2.62, "mean_Å": 2.91}}, "charge_e": 0.11, "volume_Å³": 15.0, "moment_μB": 0.0}, "at_the_start": {"neighbours": {"N": {"count": 3, "shortest_Å": 2.05, "mean_Å": 2.16}, "W": {"count": 6, "shortest_Å": 2.68, "mean_Å": 2.85}}, "charge_e": 0.18, "volume_Å³": 14.9, "moment_μB": 0.0, "atoms_near": "N 1.14 -1.68 0.24; N 0.18 1.72 -1.18; N -1.89 -1.07 0.88; N 0.50 0.30 2.50; W 0.81 2.10 1.47; W 0.51 -2.27 -1.52; N -1.32 2.09 1.29; W 1.25 0.59 -2.43; W -2.69 0.72 0.40; W -2.15 -1.82 -0.88; W 2.90 -1.10 -0.10; N 2.24 -1.14 -2.07; N -2.62 2.00 -1.31; W -1.07 2.11 -2.68"}, "at_the_top": {"neighbours": {"N": {"count": 4, "shortest_Å": 2.04, "mean_Å": 2.21}, "W": {"count": 6, "shortest_Å": 2.71, "mean_Å": 2.95}}, "charge_e": 0.31, "volume_Å³": 15.3, "moment_μB": 0.0, "atoms_near": "N -1.80 -0.82 0.52; N 1.50 -1.42 -0.16; N 0.71 0.63 2.04; N 0.49 1.96 -1.40; W -2.51 1.02 0.06; W 0.99 2.37 1.00; W 0.71 -1.91 -1.89; W -1.97 -1.50 -1.30; N -1.13 2.41 0.92; W 1.53 0.89 -2.79; W 3.22 -0.78 -0.47; N -0.66 -3.15 -1.00; N 2.48 -0.82 -2.44"}, "moving_most_across_the_top": "the guest", "at_the_end": {"neighbours": {"N": {"count": 3, "shortest_Å": 1.95, "mean_Å": 2.03}, "W": {"count": 4, "shortest_Å": 2.72, "mean_Å": 2.77}}, "charge_e": 0.32, "volume_Å³": 16.5, "moment_μB": 0.0}, "jump_Å": 1.1, "neighbours_left_behind": 3, "other_atoms_that_moved_over_1_Å": ["N 1.3"], "band": [[0.0, 0.0], [0.3, 0.05], [0.5, 0.06], [0.8, 0.0], [1.1, -0.09], [1.3, -0.14], [1.6, -0.15], [1.5, -0.18], [1.2, -0.28], [1.1, -0.35], [1.1, -0.44]], "moved_with_spin": false, "rise_in_the_cell's_pressure_from_start_to_top_GPa": -0.11, "estimated_change_at_a_relaxed_volume_eV": {"barrier": 0.0}}, "notes_on_the_results": {"doubts": ["At the end, the guest lies over 1 Å from its place in the hop of the host's own atom."]}}], "run_times": ["r²SCAN relaxations and elastic bands in our DFT code, for a hop into a vacancy, 8 runs (111 atoms): 17 to 61 s each on one H200.", "searches for lower electronic states, and single points in r²SCAN, PBEsol and RPBE, in our DFT code, 13 runs (111 to 112 atoms): 28 to 101 s each on one H200.", "a search for paths on the learned potential PET-MAD-S 1.6, 4 runs (111 atoms): 102 to 702 s each on 4 vCPUs (AMD EPYC).", "r²SCAN relaxations in our DFT code, of a guest on the host's site, 4 runs (112 atoms): 216 to 309 s each on 8 vCPUs (AMD EPYC).", "r²SCAN relaxation of an element's crystal in our DFT code, 2 runs (1 atoms): 9 s each on 8 vCPUs (AMD EPYC).", "PBEsol relaxation of an element's crystal in our DFT code, 2 runs (1 atoms): 7 to 9 s each on 8 vCPUs (AMD EPYC).", "RPBE relaxation of an element's crystal in our DFT code, 2 runs (1 atoms): 8 s each on 8 vCPUs (AMD EPYC).", "searches for lower electronic states, and single points in r²SCAN, PBEsol and RPBE, in our DFT code, 2 runs (112 atoms): 30 to 36 s each on one H100."]}